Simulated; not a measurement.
{"formula": "Zr2Ti2In3", "space_group": "Cmmm", "property": "plasma frequency and Fermi velocity", "method": {"name": "r²SCAN", "program": "The DFT code and BoltzTraP2 26.3.1", "known_error": "In our tests on 28 metals, its plasma frequencies missed the measured ones by 13% in the median and were mostly too high, most of all in the magnets Fe and FeSn, at 1.7 and 2.6 times the measured."}, "notes": ["BoltzTraP2 interpolated the bands from 2310 irreducible k-points. The sums over the Fermi surface are at 300 K, without spin–orbit coupling. The plasma frequency is Drude's, unscreened. All electrons are taken to have one mean free path λ, which isn't calculated. Correlations that make electrons heavier are left out.", "These are the figures of the magnetic order that is given, and can change much with that order.", "The remaining notes are on the crystal's structure and ground state.", "r²SCAN can give a metal moments that are too large, or that the real one lacks, and can choose the wrong order."], "structure": {"cell": {"a": 4.595, "b": 20.77, "c": 3.03}, "sites": [["Zr", "4i", 0, 0.0737, 0], ["Ti", "4i", 0, 0.214, 0], ["In", "2c", 0.5, 0, 0.5], ["In", "4j", 0, 0.3445, 0.5]], "relaxed_in": "r²SCAN", "starting_structure": "a calculated one from the Alexandria database"}, "values": {"plasma_frequency_eV": 2.61, "rms_fermi_velocity_1e5_m_per_s": 3.32, "resistivity_times_mean_free_path_1e-16_ohm_m2": 26.0, "lowest_plasma_frequency_eV": 1.72, "highest_plasma_frequency_eV": 2.99, "resistivity_times_mean_free_path_along_best_axis_1e-16_ohm_m2": 18.5, "resistivity_times_mean_free_path_along_worst_axis_1e-16_ohm_m2": 50.4}, "ground_state": {"method": "r²SCAN", "program": "dft", "energy_above_hull_meV_per_atom": 52, "magnetic_order": "antiferromagnetic"}, "notes_on_the_results": {"notes": ["The plasma frequency is 2.99 eV along a, 2.93 along c and 1.72 along b, with a root mean square of 2.61. On their own k-mesh, these sums have 0.49 states per eV and atom at the Fermi level.", "The resistivity times λ is 18.5 × 10⁻¹⁶ Ω m² along a, 24.1 along c and 50.4 along b, with a harmonic mean of 26.0."]}, "run_times": {"this_property": ["r²SCAN single point with band energies, 12 runs (14 atoms, 312 k-points, spin-polarised): from 27 s (bands at 63 k-points) to 69 s (bands at 770 k-points) on 16 vCPUs (AMD EPYC), summing to 10 min.", "BoltzTraP2, band interpolation and Boltzmann transport, 5 runs (14 atoms, 18 bands): from 5 s (63 irreducible k-points) to 32 s (2,310 irreducible k-points) on 4 vCPUs (Intel Xeon), summing to 61 s.", "Together these used 2.8 vCPU-hours."]}}